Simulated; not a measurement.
{"formula": "HgNiO2", "space_group": "R-3m", "property": "magnetic ground state among collinear orders", "method": {"name": "r²SCAN+U (U = 2.4 eV on Ni)", "program": "dft", "known_error": "On oxides and halides with a U in our tests, it told rightly whether a magnet has a net moment or is an antiferromagnet in 158 of 184, missed measured ordered moments by 0.3 μB on average, and gave an order to 10 of 11 that really have none. Its competing phases and elements may have used any of our builds. Put on one zero, their energies agreed within 0.13 meV per atom in nine of ten, but about one magnetic run in fifty ended in another state."}, "notes": ["The moments are spins alone, and a site's is that within a sphere whose radius is about 0.4 of its atom's shortest bond.", "The values with spin–orbit coupling rest on a further run, with no atom moved and the spins started along c. All the others leave it out.", "In our tests on oxides of divalent Mn or Ni, the gap in r²SCAN with a U was mostly too narrow, by up to 1.8 eV."], "caution": "Some of these results are doubtful; see the notes after them.", "structure": {"cell": {"a": 3.157, "c": 17.986}, "sites": [["Hg", "3a", 0, 0, 0], ["Ni", "3b", 0, 0, 0.5], ["O", "6c", 0, 0, 0.1107]], "relaxed_in": "r²SCAN+U (U = 2.4 eV on Ni)", "starting_structure": "a calculated one from the Materials Project"}, "values": {"magnetic_order": "antiferromagnetic", "kind_of_order_is_decided_in_this_method": true, "net_moment_μB_per_formula_unit": 0.0, "site_moments_μB": {"Ni": [1.69, -1.69]}, "with_spin_orbit": {"sizes_of_spin_moments_μB": {"Ni": 1.69}}, "without_it_on_the_same_k_points": {"sizes_of_spin_moments_μB": {"Ni": 1.69}}, "list_of_orders": [{"order": "the ground state's order (spins opposed in 2/3 of the Ni–Ni pairs at 3.16 Å, 1/3 at 5.47 Å and 2/3 at 6.27 Å)", "energy_meV_per_magnetic_atom": -13.7}, {"order": "spins opposed in 2/3 of the Ni–Ni pairs at 3.16 Å, 1/3 at 5.47 Å and 1/3 at 6.27 Å", "energy_meV_per_magnetic_atom": -11.0}, {"order": "spins opposed in 2/3 of the Ni–Ni pairs at 3.16 Å, 2/3 at 5.47 Å and 2/3 at 6.27 Å", "energy_meV_per_magnetic_atom": -10.5}, {"order": "spins opposed in 1/3 of the Ni–Ni pairs at 3.16 Å, 2/3 at 5.47 Å and 1/6 at 6.27 Å", "energy_meV_per_magnetic_atom": -6.9}, {"order": "parallel spins", "energy_meV_per_magnetic_atom": 0}]}, "ground_state": {"method": "r²SCAN+U", "program": "dft", "energy_above_hull_meV_per_atom": 12}, "notes_on_the_results": {"notes": ["By their coarse meshes of k-points, the list's energies can be several meV off.", "Spins are opposed in 2/3 of the Ni–Ni pairs at 3.16 Å.", "This is the lowest state found from eight collinear starts. The list's distances and energies, per Ni, are from rougher runs with fewer k-points, on the structure relaxed from parallel spins. With the two compared states relaxed and with the full k-points, this state lies 14.3 meV per Ni below parallel spins. The list leaves out further states, from −6.4 up.", "In its magnetic order, a distortion strains the crystal by up to 0.8% and shifts atoms by up to 0.02 Å, which is averaged out in the structure that is given."]}}